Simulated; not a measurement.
{"formula": "CdS", "space_group": "P6_3mc", "property": "a dopant's or impurity's charge states, levels and formation energy", "of": {"defect": "Fe on Cd's site"}, "series": ["Guests on Cd's site in CdS (P6_3mc)", "Fe on Cd's site in different crystals"], "results": {"r²SCAN+rVV10": {"method": {"name": "r²SCAN+rVV10 supercell at one k-point, searched from several starting structures in PBEsol, corrected for its size, and set against HSE06's band edges, with the energies of the states that are stable or nearly so from a larger supercell of 96 atoms", "program": "VASP 6.6.1 for the supercells and the alignment of the band edges, and our DFT code for the host's permittivities, gap in HSE06 and competing phases, with our own scripts for the search, the relaxations and the size correction", "known_error": "As it's run here, against 45 measured levels of 3d metals on a site (19 in Si or Ge), this method was 0.21 eV off on average, or 17% of the gap (101% at worst), and mostly too high, where guessing mid-gap is 24% off. Any that it didn't find in the gap (8) count as at its edge. That missed our pass mark, since it often mistook the change from one guest to another. As it's run here, 30 levels of 3d metals were 0.19 eV from measured ones on average, or 22% of their mean depth, and mostly too high. Any that it didn't find in the gap (1) count as at its edge. The tests of the method as it's run here weren't blind: the calculation, and our rules for which values count, were refined after results on those cases had been seen, though nothing was fitted to them. With earlier builds and no larger supercell, a blind test passed our mark on 28 levels of Ti to Cu, nearly all in tetrahedral semiconductors, whose depths were 0.18 eV from measured ones on average (21% of the mean depth), though both in gaps of over 3.5 eV were 0.8 eV too high. Formation energies were checked only for 8 interstitial 3d metals in Si, and were 0.43 eV (16%) from measured ones on average, and mostly too low.", "formation_energies": "They are VASP's, all raised by 0.03 eV, which is our DFT code's difference from it on single points at a charge of +1, each with its own elements. That is because VASP's PAW files here are lighter."}, "values": {"host_band_gap_in_HSE06_eV": 2.23, "stable_charges": [1, 0], "transition_levels": [{"charges": "+1/0", "above_valence_band_eV": 1.17, "below_conduction_band_eV": 1.06}], "formation_energy_with_fermi_level_at_valence_band_top_eV": {"+1": -0.84, "0": 0.33, "-1": 3.11}, "formation_energy_with_fermi_level_in_mid_gap_eV": 0.27, "growth_for_these_energies": {"favours_the_defect": "most", "chemical_potentials_from_elements_at_0_K_eV": {"Fe": 0.0, "Cd": -0.5}, "in_equilibrium_with": ["solid FeS from the Materials Project"]}, "unpaired_electrons": {"+1": 5, "0": 4}, "capture_of_a_carrier": {"charge_before": 0, "captures": "hole", "zero_phonon_line_eV": 1.17, "relaxation_energy_eV": 0.27, "mean_phonon_energy_meV": 35, "huang_rhys_factor": 7.6, "classical_barrier_to_nonradiative_capture_eV": 0.76, "emission_peak_if_radiative_eV": 0.9, "emission_width_at_300_K_eV": 0.3}}, "bader_charges": {"method": "Bader's partition of r²SCAN+rVV10's density in our DFT code, on VASP's structures and spins, in units of e. They are usually much smaller than formal charges.", "by_the_cell's_charge": {"+1": {"guest": 1.3, "atom_that_it_replaces": 0.94, "nearest_neighbours": [{"element": "S", "count": 4, "mean_charge": -0.93, "in_the_perfect_crystal": -0.94}]}, "0": {"guest": 1.11, "atom_that_it_replaces": 0.94, "nearest_neighbours": [{"element": "S", "count": 4, "mean_charge": -0.98, "in_the_perfect_crystal": -0.94}]}}}, "second_code": {"method": "Our DFT code repeated the stable states in r²SCAN+rVV10 as single points on VASP's structures and spins, with its own PAW files and its own energies of the elements. It then searched each for a lower electronic state, with the spin free and the atoms held. The structures, the band edges, any change in a larger supercell and any hydrogen-like estimate are taken from the first calculation, so those aren't checked.", "levels_above_valence_band": {"(+1/0)": {"VASP_eV": 1.17, "dft_eV": 1.18, "difference_as_percent_of_the_gap": 0.5}}, "formation_energy_from_the_elements_in_mid_gap": {"VASP_eV": 0.74, "dft_eV": 0.77, "difference_as_percent": 3.5}, "search_by_charge": {"+1": "It found no state more than 0.05 eV lower.", "0": "It found no state more than 0.05 eV lower."}}}, "HSE06": {"method": {"name": "HSE06 supercell at one k-point, with the atoms relaxed from where r²SCAN+rVV10 left them after a search in PBEsol, and corrected for its size, with r²SCAN+rVV10's changes of energy in a larger supercell of 96 atoms", "program": "Our DFT code, after the semilocal runs in VASP 6.6.1, with our own scripts for the search, the relaxations and the size correction", "known_error": "As it's run here, against 45 measured levels of 3d metals on a site (19 in Si or Ge), this method was 0.18 eV off on average, or 16% of the gap (101% at worst), where guessing mid-gap is 24% off. Any that it didn't find in the gap (7) count as at its edge. That missed our pass mark, since it often mistook the change from one guest to another. As it's run here, 30 levels of 3d metals were 0.18 eV from measured ones on average, or 21% of their mean depth. Any that it didn't find in the gap (5) count as at its edge. The tests of the method as it's run here weren't blind: the calculation, and our rules for which values count, were refined after results on those cases had been seen, though nothing was fitted to them."}, "values": {"host_band_gap_eV": 2.23, "stable_charges": [1, 0], "transition_levels": [{"charges": "+1/0", "above_valence_band_eV": 0.74, "below_conduction_band_eV": 1.49}], "capture_of_a_carrier": {"charge_before": 1, "captures": "electron", "zero_phonon_line_eV": 1.49, "relaxation_energy_eV": 0.36, "mean_phonon_energy_meV": 35, "huang_rhys_factor": 10.5, "classical_barrier_to_nonradiative_capture_eV": 0.87, "emission_peak_if_radiative_eV": 1.13, "emission_width_at_300_K_eV": 0.35}}}, "DD-RSH-CAM": {"method": {"name": "DD-RSH-CAM supercell at one k-point, with the atoms relaxed from where r²SCAN+rVV10 left them after a search in PBEsol, and corrected for its size, with r²SCAN+rVV10's changes of energy in a larger supercell of 96 atoms", "program": "Our DFT code, after the semilocal runs in VASP 6.6.1, with our own scripts for the search, the relaxations and the size correction", "known_error": "As it's run here, against 42 measured levels of 3d metals on a site (19 in Si or Ge), this method was 0.23 eV off on average, or 19% of the gap (89% at worst), where guessing mid-gap is 24% off. Any that it didn't find in the gap (7) count as at its edge. That missed our pass mark, since it often mistook the change from one guest to another. It gave no value for 3 more. As it's run here, 27 levels of 3d metals were 0.44 eV from measured ones on average, or 51% of their mean depth. We count that as a miss. Any that it didn't find in the gap (7) count as at its edge. It gave no value for 3 more, which may be the harder ones. The tests of the method as it's run here weren't blind: the calculation, and our rules for which values count, were refined after results on those cases had been seen, though nothing was fitted to them."}, "values": {"host_band_gap_eV": 2.81, "stable_charges": [1, 0], "transition_levels": [{"charges": "+1/0", "above_valence_band_eV": 1.15, "below_conduction_band_eV": 1.66}]}}}, "formation_energy_from_the_elements_in_mid_gap": {"about": "The guest comes from its element at 0 K, and any atom that it replaces returns to its own, so no compound limits their chemical potentials. The Fermi level is in the middle of HSE06's gap, and each method has its own lowest charge there. The elements have r²SCAN's structures and magnetic orders in each method, but for weak moments and moves worth under 0.05 eV, and any change that r²SCAN found in a larger supercell is added in each. Unless it's noted otherwise, the r²SCAN and rev-vdW-DF2 values are VASP's, shifted by our DFT code's difference from it on single points in r²SCAN. The HSE06 value comes from the same code and supercells as its levels, with no dispersion forces. The rev-vdW-DF2 value comes from single points in VASP on r²SCAN's structures and spins, at each charge within 0.5 eV of the lowest in r²SCAN. HSE06's and rev-vdW-DF2's formation energies haven't been checked against measurements. The charge in mid-gap is +1 in r²SCAN+rVV10, 0 in HSE06, +1 in rev-vdW-DF2. HSE06's value rests on elemental Fe, and a hybrid is poorly suited to a magnetic metal.", "r²SCAN+rVV10": {"program": "VASP, shifted towards our DFT code", "charge": 1, "energy_eV": 0.77}, "HSE06": {"program": "our DFT code", "charge": 0, "energy_eV": -0.13, "by_charge_with_fermi_level_at_valence_band_top_eV": {"+1": -0.87, "0": -0.13}}, "rev-vdW-DF2": {"program": "VASP, shifted towards our DFT code", "charge": 1, "energy_eV": 0.94}, "agreement": {"on_the_sign": "they disagree", "spread_eV": 1.07, "spread_as_percent_of_the_mean_size": 174}}, "explaining_quantities": {"about": "These are for the first supercell, and the charges that came out stable, except those whose energy is only an estimate. Each functional relaxes from the last one's structure, and stops once it's predicted to gain under 8 meV more (16 in r²SCAN, after its first step), so distances may be a few hundredths of an Å off its own minimum, or still the last one's. One k-point can split bonds that should be equal, by as much as 6% for a soft centre in a narrow gap, and so a splitting of that size doesn't show a real distortion. A guest's move off its site may be false too. Orbitals are Kohn–Sham ones at the supercell's one k-point, which misses the band edges, and count from that functional's own valence-band top with no correction for the cell's charge, so they aren't transition levels. The nearest atoms needn't all be bonded.", "host_band_edges_on_r²SCAN+rVV10's_structure_with_the_mean_potentials_aligned": {"r²SCAN+rVV10": {"valence_band_top_eV": 0.0, "conduction_band_bottom_eV": 1.6}, "HSE06": {"valence_band_top_eV": -0.38, "conduction_band_bottom_eV": 1.85}}, "host_static_permittivity_in_r²SCAN_principal_values": [8.5, 8.5, 9.1], "r²SCAN+rVV10": {"moments_and_shares": "within VASP's atomic spheres", "nearest_atoms_of_the_replaced_atom_Å": {"S": [2.53, 2.53, 2.53, 2.54]}, "by_charge": {"+1": {"no_atom_moved_in_this_functional": true, "nearest_atoms_Å": {"S": [2.29, 2.29, 2.29, 2.3]}, "guest_off_its_site_Å": 0.02, "largest_move_of_a_host_atom_Å": 0.25, "the_cell's_moment_μB": 5, "moment_on_the_guest_μB": 3.75, "highest_filled_orbital": {"eV": -0.22, "percent_on_the_guest": 3}, "lowest_empty_orbital": {"eV": 0.98, "percent_on_the_guest": 88}}, "0": {"nearest_atoms_Å": {"S": [2.35, 2.35, 2.35, 2.36]}, "guest_off_its_site_Å": 0.02, "largest_move_of_a_host_atom_Å": 0.19, "the_cell's_moment_μB": 4, "moment_on_the_guest_μB": 3.44, "highest_filled_orbital": {"eV": 1.22, "percent_on_the_guest": 91}, "lowest_empty_orbital": {"eV": 2.05, "percent_on_the_guest": 92}}}}, "HSE06": {"moments_and_shares": "Hirshfeld's and Voronoi's, in our DFT code", "nearest_atoms_of_the_replaced_atom_Å": {"S": [2.53, 2.53, 2.53, 2.54]}, "by_charge": {"+1": {"nearest_atoms_Å": {"S": [2.32, 2.32, 2.32, 2.32]}, "guest_off_its_site_Å": 0.02, "largest_move_of_a_host_atom_Å": 0.22, "the_cell's_moment_μB": 5, "moment_on_the_guest_μB": 4.0, "highest_filled_orbital": {"eV": -0.25, "percent_on_the_guest": 1}, "lowest_empty_orbital": {"eV": 2.05, "percent_on_the_guest": 78}}, "0": {"nearest_atoms_Å": {"S": [2.39, 2.39, 2.39, 2.4]}, "guest_off_its_site_Å": 0.01, "largest_move_of_a_host_atom_Å": 0.16, "the_cell's_moment_μB": 4, "moment_on_the_guest_μB": 3.63, "highest_filled_orbital": {"eV": 0.14, "percent_on_the_guest": 67}, "lowest_empty_orbital": {"eV": 3.14, "percent_on_the_guest": 4}}}}, "DD-RSH-CAM": {"moments_and_shares": "Hirshfeld's and Voronoi's, in our DFT code", "nearest_atoms_of_the_replaced_atom_Å": {"S": [2.53, 2.53, 2.53, 2.54]}, "by_charge": {"+1": {"nearest_atoms_Å": {"S": [2.34, 2.34, 2.34, 2.34]}, "guest_off_its_site_Å": 0.01, "largest_move_of_a_host_atom_Å": 0.2, "the_cell's_moment_μB": 5, "moment_on_the_guest_μB": 4.34, "highest_filled_orbital": {"eV": -0.27, "percent_on_the_guest": 0}, "lowest_empty_orbital": {"eV": 3.36, "percent_on_the_guest": 51}}, "0": {"nearest_atoms_Å": {"S": [2.42, 2.42, 2.42, 2.43]}, "guest_off_its_site_Å": 0.01, "largest_move_of_a_host_atom_Å": 0.12, "the_cell's_moment_μB": 4, "moment_on_the_guest_μB": 3.78, "highest_filled_orbital": {"eV": -0.18, "percent_on_the_guest": 1}, "lowest_empty_orbital": {"eV": 3.79, "percent_on_the_guest": 1}}}}}, "structure": {"host": {"relaxed_in": "r²SCAN+rVV10", "relaxed_by": "our DFT code", "cell": {"a": 4.144, "c": 6.736}, "sites": [["Cd", "2b", "1/3", "2/3", 0], ["S", "2b", "1/3", "2/3", 0.3768]], "starting_structure": "a measured one from the Crystallography Open Database"}, "defect_in_r²SCAN+rVV10": {"supercell_vectors_Å": [[8.287, 0.0, -6.736], [-4.144, 7.177, -6.736], [4.144, 7.177, 6.736]], "the_16_nearest_atoms_from_the_guest_by_charge_Å": {"+1": [["S", -1.88, -1.07, -0.76], ["S", 0.02, 0.01, 2.29], ["S", 0.0, 2.17, -0.76], ["S", 1.87, -1.09, -0.76], ["Cd", -2.05, -1.19, 3.33], ["Cd", 0.0, 2.4, 3.32], ["Cd", 2.09, -1.18, 3.33], ["Cd", 0.01, 2.37, -3.35], ["Cd", 2.07, 3.55, 0.02], ["Cd", -2.03, -1.17, -3.37], ["Cd", 2.06, -1.18, -3.36], ["Cd", 4.11, 0.01, -0.02], ["Cd", -4.12, 0.01, 0.01], ["Cd", -2.04, -3.57, -0.04], ["Cd", -2.09, 3.56, -0.03], ["Cd", 2.05, -3.59, 0.02]], "0": [["S", 1.92, -1.12, -0.76], ["S", -1.93, -1.09, -0.79], ["S", -0.02, 2.22, -0.78], ["S", 0.02, 0.01, 2.36], ["Cd", -2.02, -1.17, 3.33], ["Cd", 2.06, -1.17, -3.32], ["Cd", -2.03, -1.17, -3.34], ["Cd", 2.03, 3.54, 0.0], ["Cd", 0.01, 2.37, 3.33], ["Cd", -2.06, -3.53, -0.04], ["Cd", 2.06, -1.17, 3.33], ["Cd", 0.02, 2.38, -3.33], ["Cd", 4.1, 0.0, -0.03], ["Cd", 2.04, -3.55, 0.01], ["Cd", -4.1, 0.0, 0.01], ["Cd", -2.06, 3.55, -0.03]]}}}, "notes": {"on all the methods": ["Charges from +4 to −2 were calculated, in a supercell of 48 atoms whose images lie 10.7 Å apart. There, at one mean-value k-point, away from Γ, VASP relaxed 48 defect structures with PBEsol, and then, with r²SCAN+rVV10, the best at each charge that the defect held. A relaxation stops, often at its first step in the second functional, once it is predicted to gain under 4 meV more in the first or 8 meV in the second (16 after its first step), and that gain is counted. One that runs out of steps may have up to 50 meV left. The size correction (after Kumagai and Oba) uses a static permittivity of 8.5 to 9.1 by axis. Of the structures in PBEsol, 8 began from random distortions, at charges of +1 and 0. Where PBEsol left other forms near the best there, the lowest few were relaxed in r²SCAN+rVV10 too. That stage found no clearly lower state that is counted.", "An electron that might trap itself beside it wasn't sought.", "Only the nearest neighbours are listed, so longer bonds may be left out.", "Every value leaves out spin–orbit coupling, which in r²SCAN+rVV10 hardly changes the host's gap.", "The host was relaxed with its symmetry kept. On a coarser k-mesh that both codes took, VASP's gap with the supercell's PAW files differs from our DFT code's in HSE06 by −0.007 eV (−0.3%), and in DD-RSH-CAM by +0.011 eV (+0.4%).", "DD-RSH-CAM's share of exact exchange comes from the electronic permittivity in r²SCAN, and wasn't made self-consistent.", "The search can still miss a lower structure. In 91 settled defects of a random sample, twelve further random starting structures at each charge that they held lowered the least energy at some Fermi level by over 0.1 eV in 11, in r²SCAN's first supercell. The median of those falls was 0.4 eV (17% of the gap), and the largest 1.9 eV. Counting unstable charges too, 27 of 424 states fell by over 0.1 eV. This record's values include no such further random structures.", "To scale any error here, 0.1 eV is 4.5% of this crystal's gap in HSE06. The tests and other runs of ours that the methods' notes cite mostly used earlier builds of the programs."], "on r²SCAN+rVV10": ["Aligned by the mean electrostatic potential, HSE06's valence-band top lies 0.38 eV below r²SCAN+rVV10's, and its conduction-band bottom 0.26 eV above r²SCAN+rVV10's, whose gap is 1.60 eV with the supercell's settings. Unless it is said below, a deep level stays put while those edges move, so its depth changes by that edge's shift.", "With r²SCAN+rVV10, VASP also relaxed the states that are stable or nearly so in a larger supercell, of 96 atoms whose images lie 13.5 Å apart, and corrected them likewise. That changed their energies by −0.02 eV at +1 and −0.01 eV at 0. The results include those changes, while the structures and the relaxation that follows a capture are the first cell's. Any other charge takes the change of the nearest one that was repeated. Counting from the valence-band top, the first cell alone gave (+1/0) at 1.16 eV.", "At a charge of 0, with four unpaired electrons and 94% of the atoms' spin on one Fe, it has 4 S at 2.35 Å, where Cd had 4 S at 2.53 Å. At a charge of +1, with five unpaired electrons and 84% of the atoms' spin on one Fe, it has 4 S at 2.29 Å, where Cd had 4 S at 2.53 Å.", "At a charge of 0 the defect can capture a hole from the valence-band top, which frees 1.17 eV. The atoms then move, by 1.5 amu^½ Å in mass-weighted distance, and give 0.27 eV to phonons, so the emission peaks at 0.90 eV. Of that relaxation, 0.13 eV is the correction for the cell's size, mostly for the ions' polarisation beyond it. The motion and its forces are only those within the cell. By the forces that set off that motion, the phonons' mean energy is 35 meV, and so the Huang–Rhys factor is 7.6. That makes the band 0.23 eV wide at half its height in the cold, and 0.30 eV at 300 K. The two states' parabolas cross 0.76 eV up, which is the classical barrier to capture without light. Any error in HSE06's gap passes into these energies. Stiff modes rule the phonons' mean energy, so the Huang–Rhys factor is a lower bound. This isn't the light of a transition within Fe's own d or f shells, which wasn't calculated. In our tests of an earlier version of this method in GaN, emission peaks were 0.15 to 0.9 eV too low, or 4 to 26% of its gap.", "Where Fe has a partly filled d or f shell, its levels are less sure, since r²SCAN misplaces such a shell.", "No formation energy is given at a charge of +3, +2 or −2, where the spin that lay lowest in PBEsol had some of its charge in a band, so that the one that was kept may be an excited state.", "With the Fermi level less than 0.84 eV above the valence-band top its energy is below zero, so it would form until it had pushed the Fermi level back.", "The chemical potentials rest on energies at 0 K in r²SCAN+rVV10, by our DFT code, of the elements, the host and any competing phases, each relaxed within its symmetry and searched for lower magnetic states in small cells. Those phases were picked from lists of known and predicted crystals by earlier calculations and learned potentials' estimates, so one may have been missed. Unmeasured cells that seem to be only the host with a little of the guest weren't counted.", "The formation energy depends only on the difference between the two chemical potentials, and other pairs may give the same."], "on HSE06": ["Our DFT code then relaxed the perfect cell and nine of the defect's structures in HSE06, on the same lattice but without dispersion forces. The perfect cell's atoms hardly moved. The valence-band top and the gap of 2.23 eV are HSE06's by our DFT code for the crystal's own cell, whose atoms were relaxed likewise, but on a k-mesh and with its symmetry kept. That hardly changed the gap.", "At each structure's end our DFT code searched for a lower electronic state, with the net spin free. The atoms were held in that search, so it can miss a state that is lower only once they have moved. At a charge of +2 it found a state 1.11 eV lower, with a net moment of 4.0 μB, which isn't counted, since a carrier is in a band or a wide orbital there, which gains too much by exchange with itself in so small a cell. At a charge of −2 it found a state 2.26 eV lower, with a net moment of 4.0 μB, which isn't counted, since a carrier is in a band or a wide orbital there, which gains too much by exchange with itself in so small a cell.", "With r²SCAN+rVV10, VASP also relaxed the states that are stable or nearly so in a larger supercell, of 96 atoms whose images lie 13.5 Å apart, and corrected them likewise. That changed their energies by −0.02 eV at +1 and −0.01 eV at 0. HSE06 wasn't run in that cell, and its energies at those charges are given the same changes. Any other charge takes the change of the nearest one that was repeated.", "As the Fermi level rises through the gap, the defect's charge goes from +1 to 0. (+1/0) lies 0.74 eV above the valence-band top and 1.49 eV below the conduction-band bottom. No negative state was found to be stable in the gap.", "Counting from the valence-band top, the study from r²SCAN+rVV10's energies, in the same gap, has (+1/0) at 1.17 eV.", "At a charge of 0, with four unpaired electrons and 91% of the atoms' spin on one Fe, it has 4 S at 2.39 Å, where Cd had 4 S at 2.53 Å. At a charge of +1, with five unpaired electrons and 80% of the atoms' spin on one Fe, it has 4 S at 2.32 Å, where Cd had 4 S at 2.53 Å.", "In HSE06 some of the charge is in a band at a charge of +3 and −1, so those are left out.", "The defect's own relaxation in HSE06 gained 0.01 eV at +2, 0.01 eV at +1, 0.03 eV at 0 and 0.11 eV at −2.", "At a charge of +1 the defect can capture an electron from the conduction-band bottom, which frees 1.49 eV. The atoms then move, by 1.7 amu^½ Å in mass-weighted distance, and give 0.36 eV to phonons, so the emission peaks at 1.13 eV. Of that relaxation, 0.13 eV is the correction for the cell's size, mostly for the ions' polarisation beyond it. The motion and its forces are only those within the cell. By the forces that set off that motion, the phonons' mean energy is 35 meV, and so the Huang–Rhys factor is 10. That makes the band 0.26 eV wide at half its height in the cold, and 0.35 eV at 300 K. The two states' parabolas cross 0.87 eV up, which is the classical barrier to capture without light. Any error in HSE06's gap passes into these energies. Stiff modes rule the phonons' mean energy, so the Huang–Rhys factor is a lower bound. This isn't the light of a transition within Fe's own d or f shells, which wasn't calculated. This hybrid's light, as it's calculated here, wasn't checked against measurement.", "Where Fe has a partly filled d or f shell, its levels are less sure, since its starting structures and spins come from semilocal functionals, and a hybrid too can misplace such a shell."], "on DD-RSH-CAM": ["Our DFT code then relaxed the perfect cell and nine of the defect's structures in DD-RSH-CAM, on the same lattice but without dispersion forces. The perfect cell's atoms hardly moved. The valence-band top and the gap of 2.81 eV are DD-RSH-CAM's by our DFT code for the crystal's own cell, whose atoms were relaxed likewise, but on a k-mesh and with its symmetry kept. That hardly changed the gap. DD-RSH-CAM's share of exact exchange falls from 100% at short range to 18% at long range, which is the inverse of the crystal's electronic permittivity, and is half way between at 0.4 Å.", "At each structure's end our DFT code searched for a lower electronic state, with the net spin free. The atoms were held in that search, so it can miss a state that is lower only once they have moved. At a charge of +2 it found a state 3.37 eV lower, with a net moment of 4.0 μB, which isn't counted, since a carrier is in a band or a wide orbital there, which gains too much by exchange with itself in so small a cell.", "With r²SCAN+rVV10, VASP also relaxed the states that are stable or nearly so in a larger supercell, of 96 atoms whose images lie 13.5 Å apart, and corrected them likewise. That changed their energies by −0.02 eV at +1 and −0.01 eV at 0. DD-RSH-CAM wasn't run in that cell, and its energies at those charges are given the same changes. Any other charge takes the change of the nearest one that was repeated.", "No negative state was found to be stable in the gap.", "Counting from the valence-band top, the study from r²SCAN+rVV10's energies, in HSE06's gap of 2.2 eV, has (+1/0) at 1.17 eV. That puts (+1/0) 1.06 eV below HSE06's conduction-band bottom.", "At a charge of 0, with four unpaired electrons and 95% of the atoms' spin on one Fe, it has 4 S at 2.43 Å, where Cd had 4 S at 2.53 Å. At a charge of +1, with five unpaired electrons and 87% of the atoms' spin on one Fe, it has 4 S at 2.34 Å, where Cd had 4 S at 2.53 Å.", "In DD-RSH-CAM some of the charge is in a band at a charge of +3, −1 and −2, so those are left out.", "The defect's own relaxation in DD-RSH-CAM gained 0.02 eV at +2, 0.04 eV at +1 and 0.09 eV at 0.", "Of that relaxation, 0.14 eV is the correction for the cell's size, mostly for the ions' polarisation beyond it. The motion and its forces are only those within the cell. By the forces that set off that motion, the phonons' mean energy is 36 meV, and so the Huang–Rhys factor is 11. That makes the band 0.29 eV wide at half its height in the cold, and 0.37 eV at 300 K. The two states' parabolas cross 0.95 eV up, which is the classical barrier to capture without light. Any error in DD-RSH-CAM's gap passes into these energies. Stiff modes rule the phonons' mean energy, so the Huang–Rhys factor is a lower bound. This isn't the light of a transition within Fe's own d or f shells, which wasn't calculated. This hybrid's light, as it's calculated here, wasn't checked against measurement.", "Where Fe has a partly filled d or f shell, its levels are less sure, since its starting structures and spins come from semilocal functionals, and a hybrid too can misplace such a shell."]}, "run_times": ["HSE06 single point, with a search for lower states, in our DFT code (48 atoms): 13 s on one H100.", "HSE06 relaxation, with a search for lower states, in our DFT code (48 atoms): 13 s on one H200.", "HSE06 band edges of the host in our DFT code (4 atoms): 8 s on 16 vCPUs (AMD EPYC).", "HSE06 relaxation of the host's own cell in our DFT code (4 atoms): 7 s on 8 vCPUs (AMD EPYC).", "HSE06 relaxation, with a search for lower states, in our DFT code, 9 runs (48 atoms): 378 to 2,329 s each on 8 vCPUs (AMD EPYC, Intel Xeon).", "DD-RSH-CAM single point, with a search for lower states, in our DFT code (48 atoms): 29 s on one H100.", "DD-RSH-CAM relaxation, with a search for lower states, in our DFT code (48 atoms): 11 s on one H200.", "DD-RSH-CAM band edges of the host in our DFT code (4 atoms): 9 s on 16 vCPUs (AMD EPYC).", "DD-RSH-CAM relaxation of the host's own cell in our DFT code (4 atoms): 24 s on 8 vCPUs (Intel Xeon).", "DD-RSH-CAM relaxation, with a search for lower states, in our DFT code, 9 runs (48 atoms): 761 to 5,690 s each on 8 vCPUs (AMD EPYC, Intel Xeon).", "HSE06 single point, with a search for lower states, in our DFT code (48 atoms): 805 s on 8 vCPUs (Intel Xeon).", "DD-RSH-CAM single point, with a search for lower states, in our DFT code (48 atoms): 1,763 s on 8 vCPUs (AMD EPYC).", "HSE06 single point of a reference in our DFT code, 2 runs (1 to 2 atoms): 35 to 43 s each on 8 vCPUs (AMD EPYC).", "r²SCAN+rVV10 single point, with a search for lower states, in our DFT code, 3 runs (48 atoms): 33 to 353 s each on 8 vCPUs (AMD EPYC, Intel Xeon).", "r²SCAN+rVV10 single point of a reference in our DFT code, 2 runs (1 to 2 atoms): 4 s each on 8 vCPUs (AMD EPYC)."]}